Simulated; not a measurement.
{"material": "amorphous SiO₂/largely crystalline HfO₂ with an oxide layer of 50% Ca and 50% Po", "family": "dipole layers between amorphous silica and largely crystalline hafnia", "design": {"dopant": "Ca", "codopant": "Po", "share": 50}, "added_cations_1e14_per_cm2": {"Ca": 3.63, "Po": 3.63}, "method": "Learned potentials made this structure. NEP89 quenched the two films, and PET-MAD relaxed them, and then, with every mass set to 25 u, melted the middle of the stack at 5000 K, held it at 3200 K for 4.5 ps, cooled it to 1400 K in 9 ps and then to 100 K, and relaxed it. r²SCAN at 500 eV (PAW, Γ point, dipole correction) then relaxed it for up to 12 steps, towards 0.12 eV/Å. Atoms tagged 0 stayed where the potentials put them, and those tagged 2 moved as one body. The undoped stacks' and crystalline oxides' values were calculated beforehand in the DFT code, with the same PAW files. A threshold shift is the vacuum step of a blank, which is the same stack with a layer of HfO₂, less this stack's.", "check_against_measurements": "This method missed its check: for six elements, differences between mean shifts were 0.32 V off, where 0.25 was allowed and predicting no change gives 0.44. That supports a large change's direction, and not its size. The other quantities are unchecked. No measured shift was compared for Ca. No measured shift was compared for Po.", "limits": "There is no silicon channel, gate metal or fixed charge, and the layer was put at the interface by hand. The potentials have no explicit long-range electrostatics. PET-MAD's energies favour large dipoles more than r²SCAN's do, so it probably exaggerates differences between layers. The slab's free faces can set its gap. The melt's height is fixed by an assumed volume for each oxide, which the added thickness mostly repeats.", "note": "This is one small glass. Its step scatters from glass to glass by 0.6 to 1.2 V, depending on the layer, so only the mean of many is a prediction. A state's shares are as the DFT code divides it among the atoms, and another division would give other shares.", "zero_of_the_shifts": "The blank only adds HfO₂ to HfO₂, which should shift nothing, yet its vacuum step lies 0.26 ± 0.05 V from that of the stack with no layer, for an unknown cause. So the zero of these shifts is unsure by about that much, and those from the blank were mostly more negative than the measured ones.", "threshold_shift_of_all_cells_V": {"mean": -0.968, "standard_error": 0.074, "cells": 127, "mean_from_the_stack_with_no_layer": -0.707}, "r2SCAN": {"vacuum_step_hafnia_less_silica_eV": -1.511, "slab_gap_eV": 2.918, "highest_filled_state_shares": {"O": 0.94, "Si": 0.04, "Hf": 0.0, "Ca": 0.01, "Po": 0.0}, "lowest_empty_state_shares": {"O": 0.46, "Si": 0.02, "Hf": 0.02, "Ca": 0.0, "Po": 0.5}, "threshold_shift_V": -0.492, "largest_force_left_eV_per_angstrom": 0.077, "dopants": {"Ca": {"effective_coordination_number": 5.51, "oxygen_bond_angstrom": 2.364, "share_of_its_oxygens_on_Si": 0.61, "share_of_its_oxygens_on_Hf": 0.39}, "Po": {"effective_coordination_number": 3.65, "oxygen_bond_angstrom": 2.076, "share_of_its_oxygens_on_Si": 0.6, "share_of_its_oxygens_on_Hf": 0.27}}, "Si_O_Si_bridges": 37, "oxygens_on_one_Si": 22, "O_O_bonds": 0}, "structure_from_the_learned_potentials": {"cell_angstrom": [10.5, 10.5, 30.0], "elements": "O O Si O Si Si Si O O O O Si O O O O O O O Si O Si O Si O Si Si O O Si O Si O O O O O Si O O Si O Si Si O O Si O O O O Si Si O O O Si O Si O O O O O O O O Si O Si Si O Hf O O Hf O Hf O O Hf O Hf O O O O O Hf Hf O O Hf O O O O Hf O O Hf O O O O O O O Hf Hf O O O O Hf O Hf O Hf Hf O O Hf Hf Hf O O Hf O O Hf O Hf O O O O Hf O Hf O O O O Ca Ca Po O O O O Po Po O Ca Ca O O O O O O O Po", "tags": "01110001101101101001010101101101101111000100010111111011000110001001110122111111122221211221121121211211112212212122222112221121222221112211212111111111111111111111", "positions_angstrom": [[1.367, 3.552, 9.276], [0.546, 4.202, 11.735], [6.818, 4.955, 9.797], [4.211, 6.33, 12.594], [2.68, 0.043, 7.481], [1.785, 3.06, 7.78], [7.221, 2.867, 6.164], [4.226, 9.206, 13.425], [8.689, 8.73, 11.042], [1.906, 1.447, 7.713], [6.199, 10.062, 11.572], [5.143, 8.95, 12.108], [5.672, 4.278, 8.868], [1.142, 2.407, 16.332], [6.242, 7.814, 12.562], [3.459, 10.0, 8.827], [1.87, 5.927, 13.567], [0.466, 3.497, 6.854], [2.461, 7.602, 8.806], [10.151, 6.627, 17.148], [6.526, 1.433, 5.763], [1.564, 0.8, 16.084], [8.234, 2.994, 7.517], [7.614, 9.941, 10.772], [9.153, 5.465, 6.787], [5.8, 6.299, 12.248], [8.498, 1.907, 14.004], [6.089, 9.77, 6.997], [8.393, 0.818, 11.058], [6.25, 8.719, 17.19], [8.081, 5.749, 9.105], [10.318, 8.834, 11.016], [0.326, 1.783, 10.575], [5.876, 3.805, 6.377], [4.443, 5.347, 15.135], [0.116, 10.154, 11.981], [6.005, 6.059, 10.673], [1.224, 3.145, 10.815], [10.291, 7.312, 8.1], [7.688, 7.738, 7.575], [4.943, 3.433, 7.688], [7.171, 2.529, 13.276], [8.811, 6.591, 7.908], [9.366, 3.856, 6.634], [3.839, 0.305, 6.333], [4.009, 8.589, 10.964], [5.399, 0.698, 6.73], [2.647, 2.545, 11.416], [0.47, 7.519, 11.654], [6.669, 5.185, 13.08], [0.51, 0.19, 15.011], [0.639, 7.033, 13.239], [6.538, 3.692, 12.359], [5.242, 8.067, 8.787], [7.268, 3.827, 10.907], [9.891, 6.365, 13.898], [3.756, 8.474, 9.358], [8.5, 3.417, 5.245], [6.584, 8.789, 8.165], [4.942, 3.528, 12.224], [1.541, 8.31, 13.831], [1.533, 9.385, 7.184], [3.312, 3.668, 7.478], [7.314, 9.8, 9.214], [5.586, 7.297, 16.738], [0.505, 9.265, 9.577], [5.182, 1.82, 7.92], [9.873, 1.093, 11.61], [6.627, 6.177, 19.225], [3.571, 2.793, 12.737], [1.046, 8.33, 8.363], [9.766, 1.977, 12.959], [8.462, 9.647, 23.221], [4.964, 0.583, 24.748], [8.978, 0.765, 17.035], [1.448, 0.113, 19.421], [5.196, 2.499, 15.762], [4.77, 5.356, 19.391], [1.409, 1.611, 20.917], [4.997, 9.388, 20.999], [10.234, 2.809, 20.656], [10.209, 5.515, 22.939], [1.457, 4.396, 23.225], [3.212, 0.259, 22.936], [3.21, 5.507, 22.93], [8.597, 1.65, 20.88], [10.212, 0.264, 22.928], [1.021, 5.714, 17.093], [1.456, 5.496, 19.198], [6.711, 6.983, 24.321], [1.459, 0.581, 24.749], [2.974, 4.052, 18.979], [9.296, 9.77, 15.76], [1.457, 3.024, 24.699], [3.081, 9.254, 19.166], [8.505, 4.218, 21.12], [4.956, 3.025, 24.703], [8.507, 5.37, 19.282], [3.209, 2.981, 22.743], [5.165, 4.6, 17.544], [6.994, 2.757, 20.565], [8.458, 5.835, 24.755], [1.479, 9.357, 21.147], [1.484, 4.188, 21.073], [1.369, 6.855, 20.725], [7.538, 8.993, 16.325], [10.21, 8.238, 22.742], [6.71, 8.236, 22.738], [6.719, 7.82, 20.662], [10.211, 6.985, 24.327], [4.96, 5.834, 24.744], [4.899, 6.798, 20.93], [10.212, 2.988, 22.741], [8.506, 6.816, 20.76], [3.211, 6.98, 24.318], [3.21, 8.233, 22.734], [10.212, 1.732, 24.323], [6.712, 0.264, 22.931], [6.711, 1.73, 24.326], [3.023, 2.838, 20.611], [6.243, 1.176, 19.629], [8.462, 0.582, 24.749], [1.46, 9.647, 23.22], [3.211, 1.73, 24.327], [10.149, 8.108, 20.62], [4.975, 3.85, 20.852], [8.46, 8.277, 24.694], [3.139, 7.937, 20.643], [4.96, 8.275, 24.692], [8.462, 3.023, 24.696], [4.96, 4.392, 23.224], [6.711, 5.511, 22.933], [8.461, 4.399, 23.226], [10.457, 1.67, 18.926], [3.43, 1.306, 19.38], [8.337, 9.262, 21.093], [1.463, 8.275, 24.693], [4.962, 9.646, 23.22], [7.618, 3.553, 18.827], [4.815, 10.371, 19.179], [1.463, 5.834, 24.75], [3.234, 6.578, 19.02], [6.706, 2.985, 22.745], [10.119, 8.033, 16.385], [0.376, 4.155, 13.858], [3.269, 3.645, 16.187], [3.365, 7.112, 14.284], [10.285, 9.48, 19.231], [1.56, 0.013, 17.434], [8.215, 0.37, 14.371], [8.766, 5.719, 17.15], [5.063, 0.744, 14.929], [9.683, 2.7, 17.219], [5.144, 9.938, 17.11], [2.127, 10.394, 13.23], [8.373, 0.122, 19.254], [4.132, 1.27, 13.092], [8.983, 2.959, 15.131], [2.707, 3.32, 13.968], [10.292, 4.234, 19.156], [10.168, 6.83, 18.843], [6.55, 8.866, 18.828], [3.013, 0.69, 15.355], [6.223, 5.426, 16.08]]}, "structure_after_r2SCAN": {"cell_angstrom": [10.5, 10.5, 30.0], "elements": "O O Si O Si Si Si O O O O Si O O O O O O O Si O Si O Si O Si Si O O Si O Si O O O O O Si O O Si O Si Si O O Si O O O O Si Si O O O Si O Si O O O O O O O O Si O Si Si O Hf O O Hf O Hf O O Hf O Hf O O O O O Hf Hf O O Hf O O O O Hf O O Hf O O O O O O O Hf Hf O O O O Hf O Hf O Hf Hf O O Hf Hf Hf O O Hf O O Hf O Hf O O O O Hf O Hf O O O O Ca Ca Po O O O O Po Po O Ca Ca O O O O O O O Po", "tags": "01110001101101101001010101101101101111000100010111111011000110001001110122111111122221211221121121211211112212212122222112221121222221112211212111111111111111111111", "positions_angstrom": [[1.367, 3.552, 9.276], [0.521, 4.284, 11.722], [6.814, 4.955, 9.807], [4.198, 6.328, 12.612], [2.68, 0.043, 7.481], [1.785, 3.06, 7.78], [7.221, 2.867, 6.164], [4.193, 9.222, 13.423], [8.687, 8.773, 11.062], [1.906, 1.447, 7.713], [6.171, 10.072, 11.564], [5.113, 8.966, 12.111], [5.672, 4.278, 8.868], [1.161, 2.43, 16.501], [6.212, 7.83, 12.574], [3.459, 10.0, 8.827], [1.851, 5.99, 13.572], [0.466, 3.497, 6.854], [2.461, 7.602, 8.806], [10.104, 6.667, 17.315], [6.526, 1.433, 5.763], [1.537, 0.819, 16.229], [8.234, 2.994, 7.517], [7.593, 9.963, 10.776], [9.153, 5.465, 6.787], [5.783, 6.314, 12.248], [8.491, 1.959, 14.104], [6.089, 9.77, 6.997], [8.352, 0.846, 11.098], [6.207, 8.812, 17.358], [8.081, 5.749, 9.105], [10.316, 8.883, 11.027], [0.253, 1.86, 10.607], [5.876, 3.805, 6.377], [4.428, 5.483, 15.265], [0.103, 10.212, 11.987], [6.0, 6.067, 10.675], [1.19, 3.194, 10.83], [10.291, 7.312, 8.1], [7.688, 7.738, 7.575], [4.943, 3.433, 7.688], [7.166, 2.587, 13.36], [8.811, 6.591, 7.908], [9.366, 3.856, 6.634], [3.839, 0.305, 6.333], [3.992, 8.585, 10.964], [5.399, 0.698, 6.73], [2.578, 2.575, 11.506], [0.469, 7.589, 11.698], [6.64, 5.211, 13.096], [0.463, 0.249, 15.15], [0.614, 7.106, 13.283], [6.511, 3.711, 12.403], [5.242, 8.067, 8.787], [7.233, 3.83, 10.938], [9.867, 6.412, 13.923], [3.756, 8.474, 9.358], [8.5, 3.417, 5.245], [6.584, 8.789, 8.165], [4.913, 3.529, 12.282], [1.494, 8.37, 13.914], [1.533, 9.385, 7.184], [3.312, 3.668, 7.478], [7.314, 9.8, 9.214], [5.524, 7.4, 16.897], [0.505, 9.265, 9.577], [5.182, 1.82, 7.92], [9.829, 1.143, 11.649], [6.592, 6.215, 19.375], [3.525, 2.836, 12.812], [1.046, 8.33, 8.363], [9.737, 1.998, 13.023], [8.437, 9.662, 23.398], [4.939, 0.598, 24.925], [8.959, 0.807, 17.177], [1.423, 0.14, 19.587], [5.096, 2.552, 15.868], [4.735, 5.388, 19.578], [1.372, 1.64, 21.077], [4.974, 9.406, 21.166], [10.198, 2.835, 20.827], [10.184, 5.53, 23.117], [1.432, 4.411, 23.402], [3.187, 0.274, 23.114], [3.185, 5.522, 23.107], [8.57, 1.675, 21.054], [10.187, 0.279, 23.106], [0.971, 5.742, 17.253], [1.425, 5.526, 19.369], [6.686, 6.998, 24.499], [1.434, 0.596, 24.926], [2.946, 4.085, 19.159], [9.245, 9.826, 15.897], [1.432, 3.038, 24.876], [3.061, 9.285, 19.334], [8.482, 4.244, 21.28], [4.931, 3.04, 24.88], [8.468, 5.399, 19.449], [3.184, 2.996, 22.92], [5.107, 4.686, 17.684], [6.966, 2.781, 20.741], [8.433, 5.85, 24.932], [1.462, 9.382, 21.314], [1.442, 4.217, 21.237], [1.33, 6.879, 20.894], [7.481, 9.068, 16.462], [10.185, 8.253, 22.919], [6.685, 8.251, 22.916], [6.694, 7.851, 20.839], [10.186, 7.0, 24.504], [4.936, 5.848, 24.921], [4.872, 6.813, 21.104], [10.187, 3.003, 22.918], [8.476, 6.834, 20.932], [3.186, 6.995, 24.495], [3.186, 8.247, 22.911], [10.187, 1.746, 24.5], [6.687, 0.279, 23.108], [6.686, 1.744, 24.504], [2.988, 2.872, 20.791], [6.215, 1.207, 19.816], [8.437, 0.596, 24.926], [1.436, 9.661, 23.398], [3.186, 1.745, 24.504], [10.115, 8.134, 20.799], [4.952, 3.872, 21.025], [8.435, 8.292, 24.872], [3.108, 7.968, 20.818], [4.935, 8.29, 24.869], [8.438, 3.038, 24.874], [4.935, 4.407, 23.401], [6.686, 5.526, 23.11], [8.436, 4.413, 23.404], [10.406, 1.706, 19.077], [3.409, 1.338, 19.579], [8.301, 9.281, 21.256], [1.438, 8.29, 24.87], [4.937, 9.661, 23.398], [7.594, 3.568, 18.988], [4.785, 10.414, 19.358], [1.438, 5.849, 24.928], [3.201, 6.607, 19.201], [6.681, 3.0, 22.923], [10.053, 8.07, 16.543], [0.327, 4.228, 13.847], [3.212, 3.763, 16.287], [3.353, 7.142, 14.268], [10.262, 9.513, 19.415], [1.532, 0.048, 17.589], [8.182, 0.429, 14.498], [8.719, 5.753, 17.314], [4.978, 0.813, 15.046], [9.702, 2.724, 17.379], [5.123, 10.042, 17.284], [2.074, 10.439, 13.33], [8.347, 0.161, 19.421], [4.081, 1.321, 13.217], [9.007, 2.979, 15.245], [2.677, 3.387, 14.051], [10.26, 4.248, 19.291], [10.126, 6.862, 19.008], [6.526, 8.908, 18.989], [2.967, 0.624, 15.46], [6.16, 5.554, 16.272]]}, "run_times": ["melt and quench of 2 cells with the learned potential PET-MAD, 64 runs (164 atoms): 1,978 to 8,835 s each on 4 vCPUs (AMD EPYC, Intel Xeon).", "r²SCAN relaxation, 127 runs (164 atoms): 495 to 2,556 s each on 16 vCPUs (AMD EPYC, Intel Xeon).", "HSE06 single point, 4 runs (164 atoms): 1,406 to 2,789 s each on 16 vCPUs (Intel Xeon)."]}